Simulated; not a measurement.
{"formula": "RbAcSn2Cl8", "space_group": "P-1", "property": "electric field gradients and quadrupole couplings", "method": {"name": "r²SCAN+rVV10", "program": "dft", "known_error": "In our tests on 74 crystals, 83 quadrupole couplings of various elements lay typically 10% from the measured ones, and within 25% four times in five, though small ones can be far off."}, "notes": ["The gradients are for atoms at rest. Vzz is the tensor's principal value of largest size. A coupling is the size of eQVzz/h, for the isotope's tabulated quadrupole moment Q (Stone, IAEA, INDC(NDS)-0833, 2021). A site's number counts its element's sites in the structure's order.", "Spin–orbit coupling is left out, which can move the gradients at and beside Sn. In our tests it moved some heavy elements' by next to nothing, and Bi's in Bi₂Se₃ by over half.", "We haven't compared a gradient at Ac with measurement, so the known error doesn't cover it.", "The remaining notes are on the crystal's structure and ground state.", "The gap of a halide in r²SCAN+rVV10 is typically 25 to 35% too narrow, by our tests."], "caution": "Some of these results are doubtful; see the notes after them.", "structure": {"cell": {"a": 6.085, "b": 7.418, "c": 9.476, "alpha": 60.02, "beta": 66.51, "gamma": 83.22}, "sites": [["Rb", "1a", 0, 0, 0], ["Ac", "1b", 0, 0, 0.5], ["Sn", "2i", 0.5399, 0.5456, 0.2275], ["Cl", "2i", 0.3267, 0.9283, 0.2197], ["Cl", "2i", 0.2418, 0.3471, 0.5456], ["Cl", "2i", 0.3015, 0.8272, 0.7107], ["Cl", "2i", 0.202, 0.4465, 0.1732]], "relaxed_in": "r²SCAN+rVV10", "starting_structure": "a calculated one from the Alexandria database"}, "values": {"sites": {"Rb": {"Vzz_1e21_V_per_m2": 4.05, "asymmetry": 0.9, "isotope": "87Rb", "quadrupole_coupling_size_MHz": 13.1, "highest_NQR_line_MHz": 7.37}, "Ac": {"Vzz_1e21_V_per_m2": 28.1, "asymmetry": 0.92}, "Sn": {"Vzz_1e21_V_per_m2": -16.7, "asymmetry": 0.02}, "Cl1": {"Vzz_1e21_V_per_m2": 4.75, "asymmetry": 0.57, "Vzz_axis": "at 36° to its shortest bond (to Ac)", "isotope": "35Cl", "quadrupole_coupling_size_MHz": 9.37, "highest_NQR_line_MHz": 4.94}, "Cl2": {"Vzz_1e21_V_per_m2": 11.0, "asymmetry": 0.81, "Vzz_axis": "towards a neighbouring Sn", "isotope": "35Cl", "quadrupole_coupling_size_MHz": 21.7, "highest_NQR_line_MHz": 12.0}, "Cl3": {"Vzz_1e21_V_per_m2": 7.85, "asymmetry": 0.59, "Vzz_axis": "at 16° to its shortest bond (to Sn)", "isotope": "35Cl", "quadrupole_coupling_size_MHz": 15.5, "highest_NQR_line_MHz": 8.18}, "Cl4": {"Vzz_1e21_V_per_m2": 8.9, "asymmetry": 0.57, "Vzz_axis": "towards a neighbouring Sn", "isotope": "35Cl", "quadrupole_coupling_size_MHz": 17.6, "highest_NQR_line_MHz": 9.25}}}, "ground_state": {"method": "r²SCAN+rVV10", "program": "dft", "energy_above_hull_meV_per_atom": 78, "magnetic_order": "none"}, "notes_on_the_results": {"notes": ["By Löwdin's projections, Cl2's p orbital along the axis of Vzz holds 1.68 electrons, and the two across it 1.89 each on average; Cl3's p orbital along the axis of Vzz holds 1.71 electrons, and the two across it 1.87 each on average; Cl4's p orbital along the axis of Vzz holds 1.68 electrons, and the two across it 1.87 each on average. These counts move charge from anions to cations, so they compare only between sites with like neighbours, and to about 0.03 electron. In our tests such counts followed large changes of a gradient, but not always those of about 10%.", "Where the asymmetry is near 1, Vzz's sign and axis say little.", "The remaining notes are on the crystal's structure and ground state.", "The crystal's relaxation moved far from the starting structure."]}, "run_times": {"this_property": ["r²SCAN+rVV10 single point with electric field gradients (12 atoms, 120 k-points): 12 s on 16 vCPUs (AMD EPYC).", "r²SCAN+rVV10 single point (12 atoms, 120 k-points): 26 s on 16 vCPUs (Intel Xeon).", "Together these used 10 vCPU-minutes."]}}